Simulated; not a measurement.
{"series": "the step H in the N vacancy → the vacancy + H on a nearby anion, in a cell of charge +2, at the N vacancy of GaN in a stack of HfO₂ on GaN(0001), by its depth at interface 1, the Ga face, (0001), of GaN under HfO₂", "what_changes": "its depth, and with it the local bonds and strain, which differ from site to site", "about": "These values are gathered from the members' own records, and the series may have further members that aren't given here. A pair of members is compared in the methods that have both. The methods disagree on it if two put it in opposite orders, each by more than any stated margin, and it's otherwise too close to tell if one is within that margin. Signs are counted likewise. A percentage is null where the mean size is within the margin. Agreement between methods doesn't show that they're right.", "quantities": [{"quantity": "the barrier from the start, in eV", "methods_and_checks": ["Plane-wave PAW DFT, with waves that fade out about a cutoff of 510 eV and end at 561, the one k-point (¼, ¼, ¼) and 0.01 eV of Gaussian smearing. A learned potential proposed each route, and r²SCAN and HSE06 each relaxed its ends and its elastic band, unless a member's note says otherwise. The other hybrids are single points on HSE06's path, and the other functionals on r²SCAN's. Each member has its own lowest route, so the partner atoms can differ, as well as what the series changes. A route has a start and an end. Each is this route's own local minimum, with the reactants or the products side by side, and their lowest form can lie well under it. Against 10 measured activation energies of H₂'s reaction with dangling bonds and of the H's loss, with zero-point terms, HSE06 was 0.35 eV off on average (16% of their size). That missed our marks, but beat predicting no change between like cases. The others' mean misses were: HISS 0.36 eV (17%), r²SCAN 0.39 eV (18%). At the Si and Ge of a channel, its barriers counted from H₂ in the gas were on average 0.33 eV too low (21%), and its energies to free an H atom 0.48 eV too high (18%). Some of the measured barriers count from H₂ dissolved in the oxide, which could move that first error by 0.1 eV (6%) either way. Those are all in Si, SiGe, SiC or SiO₂, and no other material's, passivant's or step's energy was checked."], "members": [{"member": "at a depth of 1.5 Å (N124, which was bonded to four Ga)", "note": "In HSE06 and r²SCAN the program warned that an end may lie above its minimum, which would make the barrier from it too low. In HSE06 the path dips at least 0.11 eV under its start on that side of the top, so the barrier from that dip is higher. In r²SCAN another route's start, with the reactants placed otherwise, lies 0.11 eV under this one's, so the barrier from there is that much higher. In r²SCAN another route's end, with the products placed otherwise, lies 0.96 eV under this one's, so the barrier from there is that much higher.", "HSE06": 1.92, "HISS": 2.26, "r²SCAN": 1.91}, {"member": "at a depth of 4.1 Å (N94, which was bonded to four Ga)", "note": "The two paths differ in whether N44–Ga89 changes, so some of the functionals' spread may come from that.", "HSE06": 2.35, "HISS": 2.64, "r²SCAN": 2.29}, {"member": "at a depth of 6.7 Å (N64, which was bonded to four Ga)", "note": "In HSE06 and r²SCAN the program warned that an end may lie above its minimum, which would make the barrier from it too low. In HSE06 and r²SCAN the top still has the start's bonds unstretched. They change between other images, where a top of their own wasn't climbed, and could be higher. In HSE06 the path dips at least 0.12 eV under its end on that side of the top, so the barrier from that dip is higher. In r²SCAN another route's end, with the products placed otherwise, lies 0.49 eV under this one's, so the barrier from there is that much higher.", "HSE06": 2.26, "HISS": 2.5, "r²SCAN": 2.2}], "agreement": {"margin": 0.05, "all methods": {"on_each_member's_sign": {"agree": 3, "disagree": 0}, "on_each_pair's_order": {"agree": 3, "disagree": 0}}, "HISS against HSE06": {"on_each_member's_sign": {"agree": 3, "disagree": 0}, "on_each_pair's_order": {"agree": 3, "disagree": 0}, "mean_difference": 0.29, "mean_absolute_difference_as_percent_of_the_mean_size": 13.3, "mean_absolute_difference_in_changes_between_members_as_percent_of_their_mean_size": 23.3}, "r²SCAN against HSE06": {"on_each_member's_sign": {"agree": 3, "disagree": 0}, "on_each_pair's_order": {"agree": 3, "disagree": 0}, "mean_difference": -0.0433, "mean_absolute_difference_as_percent_of_the_mean_size": 2.0, "mean_absolute_difference_in_changes_between_members_as_percent_of_their_mean_size": 11.6}}}, {"quantity": "the reverse barrier, in eV", "methods_and_checks": ["Plane-wave PAW DFT, with waves that fade out about a cutoff of 510 eV and end at 561, the one k-point (¼, ¼, ¼) and 0.01 eV of Gaussian smearing. A learned potential proposed each route, and r²SCAN and HSE06 each relaxed its ends and its elastic band, unless a member's note says otherwise. The other hybrids are single points on HSE06's path, and the other functionals on r²SCAN's. Each member has its own lowest route, so the partner atoms can differ, as well as what the series changes. A route has a start and an end. Each is this route's own local minimum, with the reactants or the products side by side, and their lowest form can lie well under it. Against 10 measured activation energies of H₂'s reaction with dangling bonds and of the H's loss, with zero-point terms, HSE06 was 0.35 eV off on average (16% of their size). That missed our marks, but beat predicting no change between like cases. The others' mean misses were: HISS 0.36 eV (17%), r²SCAN 0.39 eV (18%). At the Si and Ge of a channel, its barriers counted from H₂ in the gas were on average 0.33 eV too low (21%), and its energies to free an H atom 0.48 eV too high (18%). Some of the measured barriers count from H₂ dissolved in the oxide, which could move that first error by 0.1 eV (6%) either way. Those are all in Si, SiGe, SiC or SiO₂, and no other material's, passivant's or step's energy was checked."], "members": [{"member": "at a depth of 1.5 Å (N124, which was bonded to four Ga)", "note": "In HSE06 and r²SCAN the program warned that an end may lie above its minimum, which would make the barrier from it too low. In HSE06 the path dips at least 0.11 eV under its start on that side of the top, so the barrier from that dip is higher. In r²SCAN another route's start, with the reactants placed otherwise, lies 0.11 eV under this one's, so the barrier from there is that much higher. In r²SCAN another route's end, with the products placed otherwise, lies 0.96 eV under this one's, so the barrier from there is that much higher.", "HSE06": 0.84, "HISS": 1.02, "r²SCAN": 0.75}, {"member": "at a depth of 4.1 Å (N94, which was bonded to four Ga)", "note": "The two paths differ in whether N44–Ga89 changes, so some of the functionals' spread may come from that.", "HSE06": 1.3, "HISS": 1.43, "r²SCAN": 1.19}, {"member": "at a depth of 6.7 Å (N64, which was bonded to four Ga)", "note": "In HSE06 and r²SCAN the program warned that an end may lie above its minimum, which would make the barrier from it too low. In HSE06 and r²SCAN the top still has the start's bonds unstretched. They change between other images, where a top of their own wasn't climbed, and could be higher. In HSE06 the path dips at least 0.12 eV under its end on that side of the top, so the barrier from that dip is higher. In r²SCAN another route's end, with the products placed otherwise, lies 0.49 eV under this one's, so the barrier from there is that much higher.", "HSE06": 0.86, "HISS": 0.93, "r²SCAN": 0.8}], "agreement": {"margin": 0.05, "all methods": {"on_each_member's_sign": {"agree": 3, "disagree": 0}, "on_each_pair's_order": {"agree": 2, "disagree": 0, "too_close_to_tell": 1}}, "HISS against HSE06": {"on_each_member's_sign": {"agree": 3, "disagree": 0}, "on_each_pair's_order": {"agree": 2, "disagree": 0, "too_close_to_tell": 1}, "mean_difference": 0.127, "mean_absolute_difference_as_percent_of_the_mean_size": 12.7, "mean_absolute_difference_in_changes_between_members_as_percent_of_their_mean_size": 23.9}, "r²SCAN against HSE06": {"on_each_member's_sign": {"agree": 3, "disagree": 0}, "on_each_pair's_order": {"agree": 2, "disagree": 0, "too_close_to_tell": 1}, "mean_difference": -0.0867, "mean_absolute_difference_as_percent_of_the_mean_size": 8.7, "mean_absolute_difference_in_changes_between_members_as_percent_of_their_mean_size": 10.9}}}, {"quantity": "the reaction energy, in eV", "methods_and_checks": ["Plane-wave PAW DFT, with waves that fade out about a cutoff of 510 eV and end at 561, the one k-point (¼, ¼, ¼) and 0.01 eV of Gaussian smearing. A learned potential proposed each route, and r²SCAN and HSE06 each relaxed its ends and its elastic band, unless a member's note says otherwise. The other hybrids are single points on HSE06's path, and the other functionals on r²SCAN's. Each member has its own lowest route, so the partner atoms can differ, as well as what the series changes. A route has a start and an end. Each is this route's own local minimum, with the reactants or the products side by side, and their lowest form can lie well under it. Against 10 measured activation energies of H₂'s reaction with dangling bonds and of the H's loss, with zero-point terms, HSE06 was 0.35 eV off on average (16% of their size). That missed our marks, but beat predicting no change between like cases. The others' mean misses were: HISS 0.36 eV (17%), r²SCAN 0.39 eV (18%). At the Si and Ge of a channel, its barriers counted from H₂ in the gas were on average 0.33 eV too low (21%), and its energies to free an H atom 0.48 eV too high (18%). Some of the measured barriers count from H₂ dissolved in the oxide, which could move that first error by 0.1 eV (6%) either way. Those are all in Si, SiGe, SiC or SiO₂, and no other material's, passivant's or step's energy was checked."], "members": [{"member": "at a depth of 1.5 Å (N124, which was bonded to four Ga)", "note": "In HSE06 and r²SCAN the program warned that an end may lie above its minimum, which would make the barrier from it too low. In HSE06 the path dips at least 0.11 eV under its start on that side of the top, so the barrier from that dip is higher. In r²SCAN another route's start, with the reactants placed otherwise, lies 0.11 eV under this one's, so the barrier from there is that much higher. In r²SCAN another route's end, with the products placed otherwise, lies 0.96 eV under this one's, so the barrier from there is that much higher.", "HSE06": 1.09, "HISS": 1.24, "r²SCAN": 1.16}, {"member": "at a depth of 4.1 Å (N94, which was bonded to four Ga)", "note": "The two paths differ in whether N44–Ga89 changes, so some of the functionals' spread may come from that.", "HSE06": 1.05, "HISS": 1.2, "r²SCAN": 1.1}, {"member": "at a depth of 6.7 Å (N64, which was bonded to four Ga)", "note": "In HSE06 and r²SCAN the program warned that an end may lie above its minimum, which would make the barrier from it too low. In HSE06 and r²SCAN the top still has the start's bonds unstretched. They change between other images, where a top of their own wasn't climbed, and could be higher. In HSE06 the path dips at least 0.12 eV under its end on that side of the top, so the barrier from that dip is higher. In r²SCAN another route's end, with the products placed otherwise, lies 0.49 eV under this one's, so the barrier from there is that much higher.", "HSE06": 1.41, "HISS": 1.57, "r²SCAN": 1.4}], "agreement": {"margin": 0.05, "all methods": {"on_each_member's_sign": {"agree": 3, "disagree": 0}, "on_each_pair's_order": {"agree": 2, "disagree": 0, "too_close_to_tell": 1}}, "HISS against HSE06": {"on_each_member's_sign": {"agree": 3, "disagree": 0}, "on_each_pair's_order": {"agree": 2, "disagree": 0, "too_close_to_tell": 1}, "mean_difference": 0.153, "mean_absolute_difference_as_percent_of_the_mean_size": 13.0, "mean_absolute_difference_in_changes_between_members_as_percent_of_their_mean_size": 2.8}, "r²SCAN against HSE06": {"on_each_member's_sign": {"agree": 3, "disagree": 0}, "on_each_pair's_order": {"agree": 2, "disagree": 0, "too_close_to_tell": 1}, "mean_difference": 0.0367, "mean_absolute_difference_as_percent_of_the_mean_size": 3.7, "mean_absolute_difference_in_changes_between_members_as_percent_of_their_mean_size": 22.2}}}]}